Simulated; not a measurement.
{"formula": "BaAg2Al3", "space_group": "C2/m", "property": "Bader charges", "method": {"name": "r²SCAN, with Bader's analysis of the density", "program": "our DFT code", "known_error": "In our tests on over 100 crystals, our DFT code's and VASP's mean charges of an element differed by 0.01 e in the median, and by about 0.3 e at most, in perchlorates, where our DFT code's match a calculation with all the electrons."}, "notes": ["Sites are numbered by element in the order of the structure's list, and are given only where an element's atoms differ by 0.05 e or more.", "A Bader charge is not an oxidation state: in a salt it's usually smaller, and in an alloy it also counts how the atoms share the space.", "Our own script averages the atoms' charges, and gives any maximum of the density on a bond between two like atoms of a non-metal or metalloid to those atoms.", "Electrons between the atoms, as in an electride, count as an atom's unless the density has a maximum there."], "caution": "The crystal's structure or ground state is in some doubt; see the notes after the results.", "values": {"mean_charges_e": {"Ba": 1.22, "Ag": -1.66, "Al": 0.7}, "charges_of_unlike_sites_e": {"Ag1": -1.85, "Ag2": -1.46, "Al1": 0.74, "Al2": 0.86, "Al3": 0.49}, "mean_basin_volumes_Å3": {"Ba": 29.4, "Ag": 30.2, "Al": 15.7}}, "structure": {"cell": {"a": 16.687, "b": 4.34, "c": 8.281, "beta": 113.93}, "sites": [["Ba", "4i", 0.1523, 0, 0.0695], ["Ag", "4i", 0.1813, 0, 0.637], ["Ag", "4i", 0.4799, 0, 0.8154], ["Al", "4i", 0.0287, 0, 0.3644], ["Al", "4i", 0.3174, 0, 0.5601], ["Al", "4i", 0.4113, 0, 0.348]], "relaxed_in": "r²SCAN", "starting_structure": "a calculated one from the Alexandria database"}, "ground_state": {"method": "r²SCAN", "program": "our DFT code", "energy_above_hull_meV_per_atom": 102, "magnetic_order": "none"}, "notes_on_the_results": {"notes": ["The remaining notes are on the crystal's structure and ground state.", "Another structure of this formula, one from Alexandria in space group P6/mmm, lies 71 meV per atom below the crystal."]}, "run_times": {"this_property": ["Our DFT code, r²SCAN single point with Bader charges (12 atoms, 384 k-points): 22 s on 16 vCPUs (Intel Xeon)."]}}